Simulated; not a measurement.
{"formula": "NaZn2(HPO4)(PO4)", "space_group": "P-1", "property": "refractive index and optical absorption", "method": {"name": "r²SCAN by independent particles, moved to HSE06's gap, without excitons, local fields, phonons or spin–orbit coupling", "program": "dft", "known_error": "In our tests on 54 crystals with direct gaps over 1.2 eV, it missed the refractive index measured below the gap by 3% on average, while Abbe numbers were about a quarter too high, and absorption near the edge was often only half the measured."}, "notes": ["The onsets share the error of HSE06's gap. In our tests on 19 crystals other than halides to which it gave over 6 eV, HSE06 missed the measured gap, mostly an edge of absorption, by 0.65 eV on average, and was usually too narrow.", "The remaining notes are on the crystal's structure and ground state.", "The gap in r²SCAN is typically 20 to 30% too narrow, by our tests."], "structure": {"cell": {"a": 5.107, "b": 8.599, "c": 8.774, "alpha": 96.76, "beta": 100.57, "gamma": 106.01}, "sites": [["Na", "2i", 0.0881, 0.3126, 0.3073], ["Zn", "2i", 0.1729, 0.8826, 0.1071], ["Zn", "2i", 0.2759, 0.3874, 0.7386], ["H", "2i", 0.4164, 0.9292, 0.6244], ["P", "2i", 0.3436, 0.7436, 0.4194], ["P", "2i", 0.408, 0.25, 0.06], ["O", "2i", 0.0896, 0.5937, 0.3469], ["O", "2i", 0.2244, 0.1153, 0.1297], ["O", "2i", 0.2258, 0.2376, 0.8911], ["O", "2i", 0.2941, 0.814, 0.5834], ["O", "2i", 0.3078, 0.7719, 0.9487], ["O", "2i", 0.368, 0.8804, 0.3205], ["O", "2i", 0.3881, 0.3049, 0.551], ["O", "2i", 0.4394, 0.4133, 0.1619]], "relaxed_in": "r²SCAN", "starting_structure": "a measured one from the Crystallography Open Database"}, "values": {"refractive_index_at_long_wavelengths": 1.55, "electronic_permittivity": 2.41, "refractive_index_at_589_nm": 1.56, "refractive_index_at_589_nm_by_polarisation": {"at 19° from c": 1.55, "at 35° from a": 1.56, "at 55° from a": 1.58}, "birefringence_at_long_wavelengths": 0.024, "birefringence_at_589_nm": 0.024, "abbe_number": 73, "onset_of_direct_absorption_at_1_per_μm_eV": 6.85, "onset_above_band_gap_eV": 0.79, "onset_of_direct_absorption_at_10_per_μm_eV": 7.55, "direct_absorption_at_589_nm_per_μm": 0, "efficiency_of_an_ideal_solar_cell_0.5_μm_thick_by_direct_absorption_percent": 0.0}, "ground_state": {"method": "r²SCAN", "program": "dft", "energy_above_hull_meV_per_atom": 0, "magnetic_order": "none"}, "notes_on_the_results": {"notes": ["Every transition is moved up by 1.34 eV, which makes the least direct gap 6.18 eV, as in HSE06. The band gap in HSE06 is 6.06 eV, and without phonons nothing is absorbed between the two.", "The transition across r²SCAN's least direct gap, at Γ, is forbidden or nearly so: its Kane energy 2|p|²/m is under 0.01 eV. The first transition at that point whose mean Kane energy is 1 eV or more lies 0.82 eV higher.", "Direct absorption that is under 1 per μm, but can still matter in a thick piece, begins at the least direct gap of 6.18 eV.", "Some polarisation reaches 1 per μm at 6.76 eV, and at 7.06 eV all of them do, a spread of 0.30 eV. The first polarisation lies at 37° from b and the last at 10° from a, 67° apart.", "Up to 13 eV, the mean ε₂, smoothed, has a peak of 1.2 at 9.5 eV."]}, "run_times": {"this_property": ["HSE06 single point with band energies (28 atoms, 16 k-points, bands at 5 k-points): 34 s on 16 vCPUs (AMD EPYC).", "r²SCAN single point with independent-particle optics, 2 runs (28 atoms, 56 k-points): 18 s (1 k-point for the optics, 51 empty bands) and 4.2 min (80 empty bands) on 16 vCPUs (AMD EPYC).", "Together these used 81 vCPU-minutes."]}}